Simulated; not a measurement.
{"formula": "Li2ZnGeSe4", "space_group": "Pc", "property": "orbital make-up of the electronic states", "method": {"name": "r²SCAN, with Löwdin's projections of the states", "program": "our DFT code", "known_error": "In our tests on 61 crystals, our DFT code and VASP agreed within 0.05 eV on a centre and 1 point on a share nine times in ten, but another choice of orbitals often changes a share by 10 to 60% of itself, and typically moves a centre by 0.1 eV, or by 0.3 for an early metal's d and 0.7 for a metal's p."}, "notes": ["Our DFT code projects the states on free atoms' orbitals, made orthogonal by Löwdin's method, and our own script averages over energy, so counts and shares are approximate.", "A shell's centre is the mean energy of the middle 80% of its filled states, over all its element's atoms, and its marks are the means around their 10% and 90% points. Its count includes its share of the bonds, so a formally empty shell has one too.", "In our tests against measurement (in arXiv:1505.05245 and arXiv:2007.11150), r²SCAN put the d states of Zn and Cd 1.6 to 3.2 eV too high.", "Energies are from the valence-band top, and states are counted down to −17 eV. A shell may have gaps between its marks, so its centre is a mean and needn't be a level. Weight in a distant band can pull a mark far out, and the centre too.", "The shares of the highest filled and the lowest empty state are means over any states that are degenerate with them. Those within 0.3 eV can differ, since a flatter band nearby can outweigh that state.", "The rest of the states lies in shells that aren't named, such as most elements' outer s, or in no orbital, as between the atoms. Most metals' empty p shells aren't projected on, so their neighbours' counts and shares take in part of that weight.", "These states are calculated without spin–orbit coupling, which would split Se 4p.", "The remaining notes are on the crystal's structure and ground state.", "The gap in r²SCAN is typically 20 to 30% too narrow, by our tests."], "structure": {"cell": {"a": 6.59, "b": 6.882, "c": 10.556, "beta": 128.42}, "sites": [["Li", "2a", 0, 0.1552, 0], ["Li", "2a", 0.2513, 0.3288, 0.7573], ["Zn", "2a", 0.7421, 0.3197, 0.2492], ["Ge", "2a", 0.4957, 0.1771, 0.5021], ["Se", "2a", 0.1334, 0.19, 0.4993], ["Se", "2a", 0.3834, 0.3235, 0.264], ["Se", "2a", 0.6177, 0.1479, 0.0073], ["Se", "2a", 0.8458, 0.3392, 0.7369]], "relaxed_in": "r²SCAN", "starting_structure": "a measured one from the Crystallography Open Database"}, "values": {"filled_shells": {"Zn 3d": {"electrons_per_atom": 10.0, "centre_eV": -6.05, "lower_mark_eV": -6.2, "upper_mark_eV": -5.8}, "Ge 4s": {"electrons_per_atom": 1.3, "centre_eV": -9.27, "lower_mark_eV": -13.4, "upper_mark_eV": -6.7}, "Ge 4p": {"electrons_per_atom": 2.2, "centre_eV": null, "lower_mark_eV": null, "upper_mark_eV": -2.3}, "Se 4p": {"electrons_per_atom": 4.9, "centre_eV": -1.8, "lower_mark_eV": -4.5, "upper_mark_eV": -0.5}}, "shares_within_0.3_eV_of_the_valence_band_top_percent": {"Se 4p": 95, "Zn 3d": 2, "the rest": 2}, "shares_within_0.3_eV_of_the_conduction_band_bottom_percent": {"Se 4p": 54, "Ge 4s": 29, "Ge 4p": 2, "the rest": 15}, "shares_of_the_highest_filled_state_percent": {"Se 4p": 96, "Zn 3d": 2, "the rest": 2}, "shares_of_the_lowest_empty_state_percent": {"Se 4p": 52, "Ge 4s": 30, "Ge 4p": 2, "the rest": 16}}, "ground_state": {"method": "r²SCAN", "program": "our DFT code", "energy_above_hull_meV_per_atom": 0, "magnetic_order": "none"}, "notes_on_the_results": {"notes": ["Part of Ge 4p lies far down, among the s bands, which pull its lower mark down to −12.3 eV, and can pull its centre too, which comes out at −5.20 eV, so neither is given as a value."]}, "run_times": {"this_property": ["Our DFT code, r²SCAN single point with density of states (16 atoms, 48 k-points, 504-point k-mesh for the density of states): 85 s on 16 vCPUs (AMD EPYC)."]}}